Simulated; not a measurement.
{"material": "amorphous Ge₀.₈Al₀.₂O₁.₉ on GaN", "family": "amorphous insulators on GaN and silicon carbide", "design": {"channel": "GaN", "host": "Ge", "guest": "Al", "share": 0.2, "nitrogen": 0}, "what": "one cell of amorphous Ge₀.₈Al₀.₂O₁.₉", "formula": "Al8Ge32O76", "method": "Quenched from the melt with the learned potential PET-MAD, which also gave the vibrations, and relaxed with its cell in r²SCAN (our DFT code). The gap with vibrations is from one snapshot, so its difference from the gap at rest is noisy. A gap is at Γ. It passes over one filled level for every 20 anions, and up to as many empty ones that are spread over fewer than ten atoms. The optical permittivity is from r²SCAN in VASP.", "check_against_measurements": {"summary": "Barriers for holes were compared with 18 photoemission values from three groups, mostly of simple oxides on GaN. A change of insulator within one group's values was 0.63 eV off, against 1.03 eV for predicting no change, but among the metal oxides alone it was hardly better than predicting no change. Barriers for electrons failed the same check (1.6 eV off, no better than no change), and oxynitrides, the interface's own dipole and the other properties are unchecked.", "properties": {"barrier for holes": {"bar": "missed, with an error in a change of 0.63 eV, where 0.5 was allowed and predicting no change gives 1.03", "least_change_taken_as_resolved": "0.65 eV"}}, "failed": {"barrier for electrons": "an error in a change of 1.63 eV, against a bar of 0.50 and 1.60 for predicting no change"}}, "known_limit": "Against 12 measured cases on GaN and SiC, ten of this method's conduction edges were within about 0.8 eV, as often high as low. MgO's was about 3 eV too low, and that of an oxide of Al and Ti 1.5 eV too high. So a change in the barrier for electrons between insulators was no better than predicting none.", "caveats": ["By our own rule, a cell is partly crystallised if its cations' strongest Bragg peak is over half a perfect crystal's. Glassy ones have 0.15 to 0.4 of it, and some lie between.", "The hybrid's gaps of these glasses can miss those of real films by about 2 eV either way. Silica's is 9.9 eV against a measured 8.9 (Afanas'ev and Stesmans, 2000), and MgO's barriers on GaN are 2.3 eV for holes and 0.1 for electrons, against a measured 1.2 and 2.8 (Supardan and colleagues, 2019)."], "quench_ps": 14.7, "partly_crystallised": false, "density_g_cm3": 3.489, "optical_permittivity_zz": 2.546, "gap_ev": {"r2scan": 3.56, "hse06": 4.76, "dielectric_dependent_pbe0": 7.036, "dielectric_dependent_pbe0_with_vibrations": 6.684}, "cations": {"Al": {"anions_around": 4.625, "median_bond_angstrom": 1.805}, "Ge": {"anions_around": 4.219, "median_bond_angstrom": 1.76}}, "largest_force_left_ev_angstrom": 0.034, "structure_from_learned_potential": {"lattice_angstrom": [[12.141, 0.0, 0.0], [0.0, 12.141, 0.0], [0.0, 0.0, 12.141]], "sites_fractional": [["O", 0.5814, 0.2153, 0.2292], ["O", 0.4732, 0.4007, 0.8359], ["O", 0.8021, 0.3714, 0.7055], ["O", 0.5354, 0.8079, 0.3468], ["O", 0.3558, 0.7605, 0.5289], ["O", 0.5285, 0.2296, 0.0155], ["O", 0.9042, 0.7896, 0.5537], ["Ge", 0.2312, 0.4235, 0.2809], ["O", 0.512, 0.5895, 0.4073], ["O", 0.5312, 0.0255, 0.8795], ["O", 0.933, 0.6267, 0.3745], ["O", 0.5522, 0.7411, 0.5675], ["O", 0.1848, 0.0609, 0.1628], ["O", 0.2615, 0.7737, 0.1096], ["Ge", 0.5012, 0.6501, 0.0516], ["O", 0.3309, 0.7357, 0.7632], ["Ge", 0.8381, 0.0085, 0.7999], ["Ge", 0.859, 0.7152, 0.0385], ["O", 0.6204, 0.5899, 0.103], ["O", 0.5955, 0.038, 0.6487], ["O", 0.4801, 0.7941, 0.0406], ["Ge", 0.5704, 0.3129, 0.1242], ["Ge", 0.3727, 0.8784, 0.0918], ["Ge", 0.3289, 0.3662, 0.8416], ["Ge", 0.5217, 0.1655, 0.8897], ["O", 0.3999, 0.1475, 0.6306], ["Ge", 0.8574, 0.3981, 0.8365], ["O", 0.2465, 0.1217, 0.3713], ["O", 0.1075, 0.1349, 0.9586], ["Al", 0.3485, 0.4546, 0.0635], ["Ge", 0.9897, 0.5881, 0.7219], ["Ge", 0.0695, 0.603, 0.3568], ["O", 0.353, 0.4532, 0.3447], ["O", 0.8035, 0.1652, 0.2886], ["O", 0.9154, 0.2763, 0.8784], ["O", 0.1207, 0.8449, 0.6599], ["Al", 0.971, 0.1818, 0.9673], ["O", 0.4268, 0.6216, 0.1859], ["O", 0.7214, 0.6417, 0.7103], ["O", 0.5664, 0.7959, 0.7899], ["Ge", 0.6718, 0.7021, 0.8279], ["O", 0.4498, 0.9107, 0.685], ["Al", 0.5813, 0.9415, 0.7726], ["O", 0.5708, 0.6185, 0.9022], ["O", 0.1852, 0.8838, 0.388], ["Al", 0.4512, 0.7576, 0.6852], ["O", 0.3262, 0.7125, 0.336], ["O", 0.9326, 0.0116, 0.1668], ["O", 0.1781, 0.6731, 0.9225], ["Ge", 0.4619, 0.5451, 0.8267], ["Ge", 0.5069, 0.945, 0.3234], ["Ge", 0.9268, 0.15, 0.2161], ["Al", 0.8734, 0.655, 0.5036], ["O", 0.1382, 0.6634, 0.4733], ["O", 0.0357, 0.173, 0.3069], ["O", 0.2521, 0.3044, 0.7336], ["O", 0.7265, 0.6295, 0.4795], ["Ge", 0.7354, 0.3727, 0.5819], ["O", 0.6345, 0.0038, 0.3028], ["O", 0.3807, 0.2001, 0.8564], ["Ge", 0.8317, 0.9805, 0.0691], ["Ge", 0.675, 0.5035, 0.4191], ["O", 0.7152, 0.0634, 0.0946], ["O", 0.402, 0.5653, 0.982], ["O", 0.3154, 0.9773, 0.0048], ["O", 0.9255, 0.5606, 0.5992], ["Ge", 0.4746, 0.7217, 0.443], ["Al", 0.6243, 0.6163, 0.6083], ["O", 0.9556, 0.9537, 0.7364], ["O", 0.9595, 0.7222, 0.7728], ["O", 0.7265, 0.9236, 0.807], ["O", 0.6222, 0.4709, 0.5648], ["O", 0.1042, 0.907, 0.991], ["Ge", 0.1741, 0.0257, 0.0218], ["O", 0.7863, 0.4097, 0.4519], ["Al", 0.125, 0.7682, 0.0122], ["O", 0.282, 0.3674, 0.975], ["Ge", 0.2371, 0.7597, 0.4426], ["O", 0.6137, 0.2249, 0.7958], ["O", 0.4127, 0.9489, 0.2125], ["Ge", 0.6834, 0.1147, 0.2276], ["O", 0.9384, 0.2275, 0.0988], ["O", 0.11, 0.4624, 0.3461], ["O", 0.2235, 0.2943, 0.218], ["O", 0.2836, 0.9789, 0.5664], ["O", 0.2493, 0.5129, 0.1579], ["Ge", 0.1704, 0.1669, 0.256], ["O", 0.7798, 0.7052, 0.9183], ["O", 0.9639, 0.4943, 0.8267], ["Ge", 0.4437, 0.0152, 0.5869], ["O", 0.1335, 0.6703, 0.2448], ["Ge", 0.1994, 0.0132, 0.4484], ["O", 0.8348, 0.585, 0.1009], ["O", 0.6127, 0.4535, 0.3023], ["O", 0.4543, 0.0068, 0.4438], ["O", 0.4611, 0.4074, 0.1495], ["O", 0.7504, 0.4627, 0.9114], ["Ge", 0.2291, 0.6427, 0.795], ["Ge", 0.3044, 0.1696, 0.7355], ["Ge", 0.2763, 0.6602, 0.207], ["Ge", 0.7273, 0.5042, 0.0487], ["O", 0.8074, 0.123, 0.7191], ["Al", 0.4761, 0.5068, 0.2843], ["O", 0.2058, 0.0662, 0.7606], ["O", 0.1329, 0.5967, 0.7002], ["O", 0.6984, 0.3738, 0.1044], ["O", 0.9972, 0.7224, 0.0492], ["O", 0.7996, 0.8429, 0.0821], ["O", 0.8822, 0.0472, 0.9402], ["Ge", 0.973, 0.8232, 0.6725], ["Ge", 0.1582, 0.9821, 0.6551], ["O", 0.4959, 0.6053, 0.6987], ["O", 0.0908, 0.0455, 0.5414], ["Ge", 0.6725, 0.1582, 0.6824], ["O", 0.3131, 0.5176, 0.7981], ["O", 0.6756, 0.242, 0.5677]]}, "structure_after_r2scan": {"lattice_angstrom": [[11.93, 0.109, -0.218], [0.109, 12.132, -0.198], [-0.218, -0.198, 12.358]], "sites_fractional": [["O", 0.5788, 0.2165, 0.2236], ["O", 0.4744, 0.4, 0.8328], ["O", 0.7956, 0.3689, 0.7087], ["O", 0.5464, 0.8096, 0.3586], ["O", 0.3589, 0.7625, 0.5262], ["O", 0.5319, 0.2352, 0.0113], ["O", 0.8992, 0.7868, 0.5567], ["Ge", 0.2297, 0.4255, 0.2726], ["O", 0.5146, 0.5897, 0.4027], ["O", 0.535, 0.0266, 0.8768], ["O", 0.9292, 0.6253, 0.3756], ["O", 0.5554, 0.7349, 0.5716], ["O", 0.1859, 0.0592, 0.1679], ["O", 0.2575, 0.7725, 0.1119], ["Ge", 0.499, 0.6486, 0.0549], ["O", 0.3288, 0.7385, 0.7532], ["Ge", 0.8409, 0.0088, 0.8026], ["Ge", 0.8647, 0.7124, 0.0393], ["O", 0.6232, 0.5902, 0.1039], ["O", 0.5961, 0.0353, 0.6509], ["O", 0.4804, 0.7928, 0.0482], ["Ge", 0.5737, 0.3152, 0.1239], ["Ge", 0.3706, 0.8759, 0.0992], ["Ge", 0.3271, 0.3705, 0.8375], ["Ge", 0.5239, 0.1668, 0.8879], ["O", 0.3982, 0.1464, 0.6334], ["Ge", 0.8572, 0.3998, 0.8371], ["O", 0.2466, 0.1226, 0.377], ["O", 0.1071, 0.136, 0.9655], ["Al", 0.3457, 0.4579, 0.0592], ["Ge", 0.9849, 0.5871, 0.7214], ["Ge", 0.0678, 0.6045, 0.3545], ["O", 0.3526, 0.4606, 0.3378], ["O", 0.8031, 0.1674, 0.2874], ["O", 0.9181, 0.2805, 0.8827], ["O", 0.1207, 0.8451, 0.6537], ["Al", 0.9688, 0.186, 0.9728], ["O", 0.4261, 0.6225, 0.1858], ["O", 0.7235, 0.6295, 0.7172], ["O", 0.5686, 0.7936, 0.7898], ["Ge", 0.672, 0.6959, 0.8302], ["O", 0.4513, 0.9091, 0.683], ["Al", 0.5833, 0.9388, 0.772], ["O", 0.5695, 0.6192, 0.903], ["O", 0.1786, 0.8863, 0.3866], ["Al", 0.4509, 0.7561, 0.6819], ["O", 0.3288, 0.7197, 0.3342], ["O", 0.9389, 0.0185, 0.1648], ["O", 0.1843, 0.6846, 0.9133], ["Ge", 0.4645, 0.5442, 0.822], ["Ge", 0.5101, 0.9443, 0.3307], ["Ge", 0.9259, 0.1574, 0.2152], ["Al", 0.8723, 0.6518, 0.5034], ["O", 0.1422, 0.6654, 0.4694], ["O", 0.0374, 0.1825, 0.307], ["O", 0.248, 0.3065, 0.7298], ["O", 0.7253, 0.6211, 0.4837], ["Ge", 0.7324, 0.3652, 0.5823], ["O", 0.6341, 0.0076, 0.3047], ["O", 0.3798, 0.2022, 0.8546], ["Ge", 0.8353, 0.9809, 0.0686], ["Ge", 0.6728, 0.4958, 0.4214], ["O", 0.712, 0.0576, 0.0964], ["O", 0.401, 0.5646, 0.9827], ["O", 0.3138, 0.9731, 0.0115], ["O", 0.9221, 0.557, 0.5977], ["Ge", 0.4794, 0.7226, 0.4437], ["Al", 0.6258, 0.6093, 0.6111], ["O", 0.9593, 0.9535, 0.7394], ["O", 0.9604, 0.7245, 0.7718], ["O", 0.7312, 0.9218, 0.8044], ["O", 0.6181, 0.4656, 0.5612], ["O", 0.0964, 0.9086, 0.9954], ["Ge", 0.1711, 0.0252, 0.0279], ["O", 0.7839, 0.3971, 0.4565], ["Al", 0.1269, 0.7705, 0.0087], ["O", 0.2775, 0.3738, 0.966], ["Ge", 0.2372, 0.7637, 0.4387], ["O", 0.6145, 0.2248, 0.7978], ["O", 0.4101, 0.9436, 0.222], ["Ge", 0.681, 0.1126, 0.2268], ["O", 0.9333, 0.2334, 0.1011], ["O", 0.1071, 0.4635, 0.3362], ["O", 0.2277, 0.2912, 0.2177], ["O", 0.2819, 0.9783, 0.5643], ["O", 0.2446, 0.5134, 0.1531], ["Ge", 0.1733, 0.1681, 0.2594], ["O", 0.7846, 0.7078, 0.9185], ["O", 0.9622, 0.4966, 0.8242], ["Ge", 0.444, 0.0135, 0.5887], ["O", 0.1308, 0.6726, 0.2487], ["Ge", 0.1945, 0.0168, 0.4481], ["O", 0.8409, 0.5853, 0.1012], ["O", 0.6134, 0.4481, 0.3005], ["O", 0.455, 0.0068, 0.448], ["O", 0.4602, 0.4096, 0.1465], ["O", 0.7505, 0.4632, 0.9145], ["Ge", 0.2289, 0.6481, 0.7879], ["Ge", 0.3013, 0.1709, 0.7336], ["Ge", 0.2736, 0.6613, 0.2081], ["Ge", 0.7309, 0.5025, 0.0512], ["O", 0.8096, 0.1227, 0.7243], ["Al", 0.4763, 0.5077, 0.2797], ["O", 0.2027, 0.0688, 0.7561], ["O", 0.129, 0.594, 0.6972], ["O", 0.7035, 0.3744, 0.1057], ["O", 0.0059, 0.7124, 0.0462], ["O", 0.8098, 0.8431, 0.0848], ["O", 0.8802, 0.05, 0.9435], ["Ge", 0.9736, 0.822, 0.6735], ["Ge", 0.1559, 0.9825, 0.6498], ["O", 0.4969, 0.6017, 0.6975], ["O", 0.0852, 0.0481, 0.5391], ["Ge", 0.6714, 0.1572, 0.6854], ["O", 0.3138, 0.5216, 0.7949], ["O", 0.6702, 0.2357, 0.5711]]}, "run_times": ["r²SCAN and HSE06 on the channel's crystal in our DFT code (4 atoms): 11 s on 16 vCPUs (Intel Xeon).", "melt, quench and vibrations of the glass with PET-MAD, 6 runs (116 atoms): 2,200 to 2,791 s each on 4 vCPUs (AMD EPYC).", "r²SCAN relaxation of the glass in our DFT code, 6 runs (116 atoms): 243 to 450 s each on 16 vCPUs (Intel Xeon).", "levels of the glass in our DFT code, once with HSE06 and twice with dielectric-dependent PBE0, 6 runs (116 atoms): 543 to 1,738 s each on 16 vCPUs (Intel Xeon).", "melt and quench of the insulator on the channel with PET-MAD, 10 runs (293 atoms): 981 to 2,770 s each on 16 vCPUs (AMD EPYC, Intel Xeon).", "r²SCAN relaxation of the stack in our DFT code, 10 runs (383 atoms): 373 to 1,180 s each on 16 vCPUs (Intel Xeon)."]}